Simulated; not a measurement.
{"material": "amorphous SiO₂/largely crystalline HfO₂ with an oxide layer of 75% Ti and 25% Pr", "family": "dipole layers between amorphous silica and largely crystalline hafnia", "design": {"dopant": "Ti", "codopant": "Pr", "share": 25}, "added_cations_1e14_per_cm2": {"Pr": 1.81, "Ti": 5.44}, "method": "Learned potentials made this structure. NEP89 quenched the two films, and PET-MAD relaxed them, and then, with every mass set to 25 u, melted the middle of the stack at 5000 K, held it at 3200 K for 4.5 ps, cooled it to 1400 K in 9 ps and then to 100 K, and relaxed it. r²SCAN in our DFT code at 500 eV (PAW, Γ point, dipole correction) then relaxed it for up to 12 steps, towards 0.12 eV/Å. Atoms tagged 0 stayed where the potentials put them, and those tagged 2 moved as one body. The undoped stacks' and crystalline oxides' values were calculated beforehand in our DFT code, with the same PAW files. A threshold shift is the vacuum step of a blank, which is the same stack with a layer of HfO₂, less this stack's. The learned potential is poor for open 4f shells, so it melted La in place of Pr, and only the DFT relaxation tells the two apart. There Pr is trivalent, with its 4f electrons held in the core, so their levels are left out of the gap.", "check_against_measurements": "This method missed its check: for six elements, differences between mean shifts were 0.32 V off, where 0.25 was allowed and predicting no change gives 0.44. That supports a large change's direction, and not its size. The other quantities are unchecked. No measured shift was compared for Pr. Measured with Ti alone, in other stacks: about +0.25 V for 1 nm of its oxide (Maeng et al., Applied Physics Letters 96, 082905, 2010).", "limits": "There is no silicon channel, gate metal or fixed charge, and the layer was put at the interface by hand. The potentials have no explicit long-range electrostatics. PET-MAD's energies favour large dipoles more than r²SCAN's do, so it probably exaggerates differences between layers. The slab's free faces can set its gap. The melt's height is fixed by an assumed volume for each oxide, which the added thickness mostly repeats.", "note": "This is one small glass. Its step scatters from glass to glass by 0.6 to 1.2 V, depending on the layer, so only the mean of many is a prediction. A state's shares are as our DFT code divides it among the atoms, and another division would give other shares.", "caution": "Some of these results are doubtful; see the notes after them.", "zero_of_the_shifts": "The blank only adds HfO₂ to HfO₂, which should shift nothing, yet its vacuum step lies 0.26 ± 0.05 V from that of the stack with no layer, for an unknown cause. So the zero of these shifts is unsure by about that much, and those from the blank were mostly more negative than the measured ones. This layer's mean shift is negative from the blank and positive from the stack with no layer, so the calculation doesn't show which way it moves a threshold.", "threshold_shift_of_all_cells_V": {"mean": -0.144, "standard_error": 0.068, "cells": 127, "mean_from_the_stack_with_no_layer": 0.122}, "r2SCAN": {"vacuum_step_hafnia_less_silica_eV": -1.927, "slab_gap_eV": 3.538, "highest_filled_state_shares": {"Si": 0.02, "O": 0.96, "Hf": 0.01, "Ti": 0.01, "Pr": 0.0}, "lowest_empty_state_shares": {"Si": 0.01, "O": 0.18, "Hf": 0.02, "Ti": 0.79, "Pr": 0.0}, "threshold_shift_V": 0.144, "largest_force_left_eV_per_angstrom": 0.087, "dopants": {"Pr": {"effective_coordination_number": 6.92, "oxygen_bond_angstrom": 2.466, "share_of_its_oxygens_on_Si": 0.38, "share_of_its_oxygens_on_Hf": 0.56}, "Ti": {"effective_coordination_number": 3.95, "oxygen_bond_angstrom": 1.833, "share_of_its_oxygens_on_Si": 0.3, "share_of_its_oxygens_on_Hf": 0.5}}, "Si_O_Si_bridges": 42, "oxygens_on_one_Si": 12, "O_O_bonds": 0}, "structure_from_the_learned_potentials": {"cell_angstrom": [10.5, 10.5, 29.0], "elements": "Si Si Si O O Si O Si O O O O O Si O Si O Si O O O Si O O Si O O O O O Si Si Si O Si Si O Si O O O O Si O Si O O O O O Si Si O O O Si Si O O O Si O O Si O O O O O O O O O O Hf O Hf Hf Hf O O Hf O O O O O O Hf Hf O Hf Hf O O Hf Hf O O Hf Hf Hf O O O Hf O Hf O Hf Hf O O O O O Hf O O Hf O O O O O O O O O O Hf O O O O O Hf O O Hf O O O Hf Ti Ti O O O Pr O O O O Ti O O O O Ti Ti O O O Pr Ti O", "tags": "01111111100001010101110111110010001100111110011111000000000100001001011121112222112112211221212212122121211122121112112211112121121122212122222111111111111111111111111", "positions_angstrom": [[6.223, 4.49, 6.518], [6.331, 4.342, 9.68], [9.278, 1.911, 10.578], [5.334, 3.225, 10.247], [8.857, 6.529, 12.695], [1.346, 5.714, 10.299], [1.181, 4.935, 8.909], [9.78, 3.1, 15.338], [2.215, 4.784, 11.268], [4.187, 0.811, 5.868], [7.568, 8.087, 5.97], [6.368, 3.982, 8.046], [7.666, 4.291, 5.77], [5.346, 7.203, 12.679], [9.73, 7.758, 7.451], [4.745, 2.242, 11.35], [4.166, 2.169, 8.062], [7.19, 0.773, 12.128], [9.373, 4.705, 7.705], [8.28, 1.983, 11.875], [1.722, 1.515, 12.731], [0.915, 0.29, 12.14], [4.89, 8.663, 6.323], [9.874, 1.502, 14.989], [9.3, 6.983, 11.232], [5.668, 5.814, 9.681], [8.03, 7.093, 10.235], [7.075, 10.36, 10.79], [3.679, 10.112, 8.161], [10.27, 10.38, 7.178], [7.497, 0.151, 9.239], [9.988, 9.17, 8.192], [6.169, 7.696, 6.778], [6.127, 0.39, 8.343], [6.464, 7.205, 9.886], [3.263, 4.748, 12.464], [9.416, 6.224, 5.421], [9.2, 7.764, 5.916], [9.933, 3.306, 10.13], [0.808, 3.41, 15.87], [4.159, 6.094, 12.444], [10.305, 5.813, 10.756], [1.181, 8.591, 10.365], [8.571, 9.499, 8.869], [10.389, 3.931, 8.717], [5.746, 7.835, 11.227], [8.361, 1.528, 9.285], [7.424, 4.444, 10.934], [2.009, 7.196, 10.303], [7.594, 10.401, 13.413], [9.216, 4.729, 6.075], [3.746, 9.859, 6.541], [6.428, 7.874, 8.402], [5.076, 3.48, 5.913], [2.205, 9.547, 6.001], [0.645, 10.102, 5.845], [0.906, 2.618, 6.176], [0.977, 9.071, 8.812], [0.717, 1.18, 5.373], [10.348, 0.778, 10.988], [3.995, 2.358, 6.442], [5.842, 6.102, 6.48], [2.51, 2.918, 6.05], [4.596, 0.791, 8.824], [4.216, 1.013, 10.397], [0.59, 2.769, 7.796], [10.373, 3.712, 5.499], [1.851, 9.699, 11.326], [10.183, 8.895, 5.15], [6.458, 6.354, 13.513], [3.909, 3.224, 12.376], [6.037, 5.814, 18.096], [9.718, 4.597, 22.028], [9.372, 8.768, 18.896], [7.822, 4.803, 12.932], [2.666, 2.992, 17.729], [0.97, 0.462, 22.321], [6.218, 8.371, 23.418], [2.714, 3.124, 23.42], [6.218, 9.845, 22.029], [4.574, 3.145, 19.36], [9.628, 2.047, 19.739], [6.218, 1.872, 21.835], [0.944, 0.654, 20.135], [4.774, 9.29, 16.471], [4.466, 1.828, 23.793], [0.968, 1.833, 23.793], [9.025, 3.394, 16.767], [6.276, 2.111, 19.688], [9.718, 3.126, 23.42], [2.72, 9.847, 22.034], [9.844, 6.927, 19.649], [6.215, 3.123, 23.42], [4.176, 6.112, 16.102], [0.968, 7.081, 23.794], [9.721, 8.375, 23.422], [4.626, 9.918, 18.462], [2.718, 1.875, 21.835], [4.289, 3.472, 15.797], [4.468, 0.461, 22.32], [4.466, 5.709, 22.313], [7.972, 10.061, 18.182], [6.221, 7.121, 21.831], [4.5, 5.869, 20.284], [7.964, 1.828, 23.791], [0.744, 9.874, 18.406], [7.944, 5.796, 16.27], [2.689, 1.962, 19.478], [7.969, 7.078, 23.787], [0.967, 5.714, 22.317], [6.073, 7.011, 19.687], [0.964, 4.275, 23.847], [7.953, 0.661, 20.167], [0.787, 3.123, 19.38], [2.711, 0.241, 18.251], [4.467, 4.269, 23.841], [1.042, 4.397, 17.691], [0.964, 5.869, 20.282], [9.724, 1.877, 21.836], [2.719, 8.373, 23.42], [4.192, 8.233, 19.394], [6.357, 3.496, 17.196], [1.277, 8.122, 19.163], [6.21, 0.746, 18.193], [7.966, 4.27, 23.842], [7.95, 6.298, 20.141], [9.72, 9.847, 22.033], [6.533, 8.663, 18.585], [7.978, 3.216, 19.432], [6.217, 4.594, 22.028], [2.728, 6.824, 19.747], [9.682, 0.786, 18.143], [4.47, 7.076, 23.787], [2.717, 7.124, 21.833], [9.729, 7.127, 21.834], [4.47, 0.683, 20.144], [7.967, 5.709, 22.316], [2.749, 5.403, 18.356], [2.715, 4.597, 22.032], [7.968, 0.459, 22.32], [4.47, 9.518, 23.845], [7.967, 9.519, 23.846], [0.97, 9.523, 23.85], [4.426, 4.357, 17.597], [5.98, 2.72, 15.44], [1.213, 9.207, 14.769], [6.545, 3.717, 14.116], [2.087, 7.692, 14.369], [5.773, 1.507, 12.352], [6.28, 7.229, 15.91], [10.195, 8.328, 11.022], [4.887, 1.136, 14.846], [8.107, 9.454, 16.245], [9.751, 5.424, 18.305], [7.968, 4.658, 17.572], [9.264, 3.957, 14.077], [0.214, 9.93, 13.404], [0.648, 9.411, 16.454], [7.357, 1.444, 15.694], [4.444, 9.921, 14.814], [8.45, 0.306, 15.001], [4.996, 8.432, 13.738], [1.305, 5.912, 16.319], [2.67, 10.31, 14.786], [2.549, 2.291, 14.684], [2.584, 6.143, 15.183], [2.532, 4.724, 13.915]]}, "structure_after_r2SCAN": {"cell_angstrom": [10.5, 10.5, 29.0], "elements": "Si Si Si O O Si O Si O O O O O Si O Si O Si O O O Si O O Si O O O O O Si Si Si O Si Si O Si O O O O Si O Si O O O O O Si Si O O O Si Si O O O Si O O Si O O O O O O O O O O Hf O Hf Hf Hf O O Hf O O O O O O Hf Hf O Hf Hf O O Hf Hf O O Hf Hf Hf O O O Hf O Hf O Hf Hf O O O O O Hf O O Hf O O O O O O O O O O Hf O O O O O Hf O O Hf O O O Hf Ti Ti O O O Pr O O O O Ti O O O O Ti Ti O O O Pr Ti O", "tags": "01111111100001010101110111110010001100111110011111000000000100001001011121112222112112211221212212122121211122121112112211112121121122212122222111111111111111111111111", "positions_angstrom": [[6.223, 4.49, 6.518], [6.326, 4.314, 9.665], [9.307, 1.899, 10.499], [5.284, 3.228, 10.203], [8.708, 6.559, 12.636], [1.382, 5.685, 10.297], [1.094, 5.019, 8.878], [9.706, 3.008, 15.057], [2.342, 4.65, 11.056], [4.187, 0.811, 5.868], [7.568, 8.087, 5.97], [6.368, 3.982, 8.046], [7.666, 4.291, 5.77], [5.338, 7.098, 12.574], [9.73, 7.758, 7.451], [4.766, 2.226, 11.316], [4.166, 2.169, 8.062], [7.222, 0.747, 12.068], [9.373, 4.705, 7.705], [8.382, 1.874, 11.843], [1.781, 1.55, 12.563], [0.974, 0.346, 11.947], [4.89, 8.663, 6.323], [9.652, 1.439, 14.677], [9.332, 6.921, 11.214], [5.702, 5.795, 9.674], [8.149, 6.948, 10.095], [7.078, 10.334, 10.746], [3.679, 10.112, 8.161], [10.27, 10.38, 7.178], [7.499, 0.153, 9.206], [9.988, 9.17, 8.192], [6.169, 7.696, 6.778], [6.127, 0.39, 8.343], [6.566, 7.146, 9.838], [3.27, 4.689, 12.343], [9.416, 6.224, 5.421], [9.2, 7.764, 5.916], [9.91, 3.336, 10.122], [0.736, 3.255, 15.574], [4.102, 6.074, 12.294], [10.436, 5.757, 11.002], [1.204, 8.552, 10.336], [8.571, 9.499, 8.869], [10.389, 3.931, 8.717], [5.904, 7.766, 11.211], [8.339, 1.545, 9.239], [7.401, 4.357, 10.939], [2.042, 7.166, 10.285], [7.518, 10.328, 13.352], [9.216, 4.729, 6.075], [3.746, 9.859, 6.541], [6.428, 7.874, 8.402], [5.076, 3.48, 5.913], [2.205, 9.547, 6.001], [0.645, 10.102, 5.845], [0.906, 2.618, 6.176], [0.977, 9.071, 8.812], [0.717, 1.18, 5.373], [10.45, 0.797, 10.756], [3.995, 2.358, 6.442], [5.842, 6.102, 6.48], [2.51, 2.918, 6.05], [4.596, 0.791, 8.824], [4.218, 0.988, 10.4], [0.59, 2.769, 7.796], [10.373, 3.712, 5.499], [1.908, 9.675, 11.256], [10.183, 8.895, 5.15], [6.316, 6.15, 13.471], [3.979, 3.2, 12.389], [5.898, 5.741, 17.727], [9.474, 4.541, 21.623], [9.132, 8.771, 18.561], [7.793, 4.767, 12.904], [2.562, 2.902, 17.293], [0.726, 0.406, 21.916], [5.974, 8.315, 23.013], [2.47, 3.068, 23.015], [5.974, 9.788, 21.624], [4.317, 3.084, 19.092], [9.43, 1.968, 19.343], [5.974, 1.816, 21.43], [0.693, 0.562, 19.746], [4.521, 9.129, 16.209], [4.222, 1.771, 23.388], [0.724, 1.776, 23.388], [8.965, 3.314, 16.505], [6.106, 2.136, 19.242], [9.474, 3.07, 23.015], [2.476, 9.791, 21.629], [9.609, 6.926, 19.266], [5.971, 3.067, 23.015], [3.962, 6.056, 15.886], [0.724, 7.024, 23.389], [9.477, 8.319, 23.017], [4.336, 9.836, 18.164], [2.474, 1.819, 21.43], [4.445, 3.424, 15.546], [4.224, 0.404, 21.915], [4.222, 5.653, 21.908], [7.671, 10.058, 17.738], [5.977, 7.065, 21.426], [4.276, 5.787, 19.867], [7.72, 1.772, 23.386], [0.469, 9.812, 18.032], [7.744, 5.562, 15.88], [2.495, 1.893, 19.081], [7.725, 7.022, 23.382], [0.723, 5.658, 21.912], [5.844, 6.959, 19.317], [0.72, 4.218, 23.442], [7.706, 0.635, 19.74], [0.621, 3.032, 18.983], [2.453, 0.158, 17.848], [4.223, 4.213, 23.436], [0.844, 4.325, 17.331], [0.718, 5.83, 19.888], [9.48, 1.821, 21.432], [2.475, 8.317, 23.015], [3.965, 8.156, 19.106], [6.257, 3.255, 17.234], [1.05, 8.015, 18.659], [5.873, 0.656, 17.882], [7.722, 4.214, 23.438], [7.726, 6.245, 19.746], [9.476, 9.791, 21.628], [6.295, 8.593, 18.209], [7.861, 3.213, 19.2], [5.973, 4.538, 21.623], [2.482, 6.75, 19.354], [9.441, 0.716, 17.745], [4.226, 7.02, 23.382], [2.473, 7.068, 21.428], [9.485, 7.07, 21.429], [4.155, 0.607, 19.784], [7.723, 5.653, 21.911], [2.534, 5.27, 18.029], [2.471, 4.541, 21.626], [7.724, 0.403, 21.915], [4.226, 9.461, 23.44], [7.723, 9.463, 23.441], [0.726, 9.467, 23.445], [4.287, 4.311, 17.33], [6.046, 2.438, 15.424], [1.092, 9.229, 14.487], [6.798, 3.36, 14.166], [2.039, 7.739, 14.117], [5.84, 1.533, 12.285], [6.159, 7.201, 15.711], [10.214, 8.273, 10.978], [4.889, 0.973, 14.73], [7.919, 9.064, 15.951], [9.552, 5.408, 17.934], [7.864, 4.598, 17.294], [9.358, 3.975, 13.831], [0.16, 9.987, 13.137], [0.243, 9.442, 16.042], [7.37, 1.034, 15.904], [4.276, 9.811, 14.592], [8.453, 0.048, 14.888], [4.982, 8.325, 13.614], [1.08, 5.865, 16.0], [2.529, 10.353, 14.643], [2.622, 2.299, 14.56], [2.417, 6.149, 14.934], [2.443, 4.679, 13.737]]}, "notes_on_the_results": {"known_limit": "Where our DFT code holds a lanthanide's 4f shell in the core, it uses pslibrary's PAW files with an added f projector. That projector was set by agreement with VASP, so a repeat in VASP isn't wholly independent. "}, "run_times": ["melt and quench of 2 cells with the learned potential PET-MAD, 64 runs (167 atoms): 2,218 to 6,392 s each on 4 vCPUs (AMD EPYC, Intel Xeon).", "r²SCAN relaxation in our DFT code, 128 runs (167 atoms): 130 to 1,013 s each on 16 vCPUs (AMD EPYC, Intel Xeon).", "HSE06 single point in our DFT code, 4 runs (167 atoms): 500 to 757 s each on 16 vCPUs (AMD EPYC)."]}